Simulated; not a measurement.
{"formula": "NaAlSiS4", "space_group": "Cmcm", "property": "band gap", "method": {"name": "HSE06, without phonons or spin–orbit coupling, but for the values that name the coupling", "program": "dft", "known_error": "In our tests on 150 semiconductors to which it gave 1 to 4 eV, HSE06 missed the measured gap by 0.3 eV on average, and was up to about 1 eV too narrow in ionic ones."}, "notes": ["Coordinates of k are in the reciprocal axes of the conventional cell."], "caution": "The crystal's structure or ground state is in some doubt; see the notes after the results.", "structure": {"cell": {"a": 7.752, "b": 11.313, "c": 7.083}, "sites": [["Na", "4a", 0, 0, 0], ["Al", "4c", 0, 0.3714, 0.25], ["Si", "4c", 0, 0.6322, 0.25], ["S", "8f", 0, 0.2538, 0.5099], ["S", "8g", 0.2104, 0.51, 0.25]], "relaxed_in": "r²SCAN", "starting_structure": "a calculated one from the Alexandria database"}, "values": {"band_gap_eV": 3.45, "gap_type": "indirect, but nearly direct", "valence_top_at": "zone-boundary point k = (0, 1, 0)", "conduction_bottom_at": "Γ", "least_direct_gap_eV": 3.47, "least_direct_gap_at": "Γ", "band_gap_with_spin_orbit_eV": 3.45}, "ground_state": {"method": "r²SCAN", "program": "dft", "energy_above_hull_meV_per_atom": 44, "band_gap_eV": 2.85, "magnetic_order": "none"}, "notes_on_the_results": {"notes": ["Spin–orbit coupling doesn't change the gap in r²SCAN on this structure, and so is taken not to change HSE06's.", "The remaining notes are on the crystal's structure and ground state.", "The crystal lies 44 meV per atom above another structure of this formula, one from our own calculations in space group P4/nbm."]}, "run_times": {"this_property": ["HSE06 single point with band energies (14 atoms, 36 k-points, bands at 3 k-points): 18 s on 16 vCPUs (Intel Xeon).", "r²SCAN+SOC single point with band energies (14 atoms, 36 k-points, with a search for the band edges over many further k-points): 10 s on 16 vCPUs (Intel Xeon).", "Together these used 7.5 vCPU-minutes.", "Of these, the runs added for a study of the band edges with spin–orbit coupling (methods run: r²SCAN+SOC) used 2.7 vCPU-minutes.", "A calculation may also rest on runs that weren't added for it."]}}